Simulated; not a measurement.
{"formula": "TlPb2NpCl8", "space_group": "P2/m", "property": "Bader charges", "method": {"name": "r²SCAN+U (U = 1 eV on Np), with Bader's analysis of the density", "program": "our DFT code", "known_error": "In our tests on over 100 crystals, our DFT code's and VASP's mean charges of an element differed by 0.01 e in the median, and by about 0.3 e at most, in perchlorates, where our DFT code's match a calculation with all the electrons."}, "notes": ["A Bader charge is not an oxidation state: in a salt it's usually smaller, and in an alloy it also counts how the atoms share the space.", "Our own script averages the atoms' charges, and gives any maximum of the density on a bond between two like atoms of a non-metal or metalloid to those atoms.", "The values leave out spin–orbit coupling.", "The remaining notes are on the crystal's structure and ground state.", "The ground state's moments on neptunium are the spins alone, without the orbital moments that spin–orbit coupling brings. The real moments on neptunium, and their order, may be quite different, or they may vanish.", "With spin–orbit coupling a gap in r²SCAN+U is usually too narrow, so it needn't be nearer the real one than the gap without.", "r²SCAN+U can choose the wrong magnetic order, or give one to a crystal that really has none."], "caution": "The crystal's structure or ground state is in some doubt; see the notes after the results.", "values": {"mean_charges_e": {"Tl": 0.77, "Pb": 1.37, "Np": 2.13, "Cl": -0.7}, "mean_basin_volumes_Å3": {"Tl": 32.4, "Pb": 25.5, "Np": 21.4, "Cl": 35.2}}, "structure": {"cell": {"a": 6.694, "b": 8.946, "c": 6.712, "beta": 90.57}, "sites": [["Tl", "1a", 0, 0, 0], ["Pb", "2l", 0.5, 0.2461, 0.5], ["Np", "1b", 0, 0.5, 0], ["Cl", "2m", 0.2681, 0, 0.6218], ["Cl", "2n", 0.244, 0.5, 0.6659], ["Cl", "4o", 0.2484, 0.2805, 0.148]], "relaxed_in": "r²SCAN+U (U = 1 eV on Np)", "starting_structure": "a calculated one from the Alexandria database"}, "ground_state": {"method": "r²SCAN+U", "program": "our DFT code", "energy_above_hull_meV_per_atom": 68, "magnetic_order": "ferromagnetic", "kind_of_order_is_decided_in_this_method": false}, "notes_on_the_results": {"notes": ["The basins leave out 4% of the cell, where the density is under 0.001 electrons per bohr³.", "The remaining notes are on the crystal's structure and ground state.", "The magnetic order is undecided, since the lowest states are too close to rank with confidence.", "The gap depends on the order: in r²SCAN+U and on the same k-points, another state, with opposed spins and no net moment, has a gap that is 0.05 eV wider."]}, "run_times": {"this_property": ["Our DFT code, r²SCAN+U single point with Bader charges (12 atoms, 108 k-points, spin-polarised): 1.7 min on 16 vCPUs (Intel Xeon)."]}}